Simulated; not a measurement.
{"series": "Zn in place of Cu at the grain boundaries of CuAl2 (θ phase)", "what_changes": "the boundary", "about": "These values are gathered from the members' own records, and the series may have further members that aren't given here. A pair of members is compared in the methods that have both. The methods disagree on it if two put it in opposite orders, each by more than any stated margin, and it's otherwise too close to tell if one is within that margin. Signs are counted likewise. A percentage is null where the mean size is within the margin. Agreement between methods doesn't show that they're right.", "quantities": [{"quantity": "segregation energy, in eV: the guest's lowest form at the boundary less its lowest in the bulk, so negative where it's bound", "methods_and_checks": ["r²SCAN relaxations, from a learned potential's search, with the other methods as single points on those structures, scaled to their own lattices. They're at 0 K, with one guest in a small periodic cell. A guest is kept to its named sort of site, in the bulk too, though it may prefer another. In our tests on 6 cases in conducting compounds, twice the area moved the lowest segregation energy by 0.03 eV on average (3% of the mean size, and at most 0.05 eV), and the change in the work of separation by 0.02 eV on average (2% of the mean size, and at most 0.03 eV). Harder searches on other potentials found a form over 0.05 eV lower, in the bulk or at the boundary, in 1 of 20 random cases, and on the faces in 1 of 20. The wider cells were of NiAl, RuAl and TiN, the searches were in those, ZrN and TaN, and neither had a silicide or an antisite. Too few measurements could be compared to pass or fail our segregation energies in conducting compounds. Against the only one, a loosely measured free energy in NiAl, r²SCAN bound the guest too strongly, by 438% of the measured size."], "members": [{"member": "(101)[010] symmetric tilt boundary", "r²SCAN": -0.02, "PBEsol": -0.01, "RPBE": -0.02}, {"member": "(112)[1-10] symmetric tilt boundary", "r²SCAN": -0.15, "PBEsol": -0.13, "RPBE": -0.13}, {"member": "Σ5 (310)[001] symmetric tilt boundary", "r²SCAN": -0.02, "PBEsol": 0.0, "RPBE": -0.01}, {"member": "(211) twin boundary", "r²SCAN": -0.19, "PBEsol": -0.18, "RPBE": -0.17}], "agreement": {"margin": 0.05, "all methods": {"on_each_member's_sign": {"agree": 2, "disagree": 0, "too_close_to_tell": 2}, "on_each_pair's_order": {"agree": 4, "disagree": 0, "too_close_to_tell": 2}}, "PBEsol against r²SCAN": {"on_each_member's_sign": {"agree": 2, "disagree": 0, "too_close_to_tell": 2}, "on_each_pair's_order": {"agree": 4, "disagree": 0, "too_close_to_tell": 2}, "mean_difference": 0.015, "mean_absolute_difference_as_percent_of_the_mean_size": 15.8, "mean_absolute_difference_in_changes_between_members_as_percent_of_their_mean_size": 6.2}, "RPBE against r²SCAN": {"on_each_member's_sign": {"agree": 2, "disagree": 0, "too_close_to_tell": 2}, "on_each_pair's_order": {"agree": 4, "disagree": 0, "too_close_to_tell": 2}, "mean_difference": 0.0125, "mean_absolute_difference_as_percent_of_the_mean_size": 13.2, "mean_absolute_difference_in_changes_between_members_as_percent_of_their_mean_size": 10.9}}}, {"quantity": "change in the ideal work of separation, in eV for each guest, when the boundary is parted into two free faces, with the guest in its lowest form on or just under either face", "methods_and_checks": ["r²SCAN relaxations, from a learned potential's search, with the other methods as single points on those structures, scaled to their own lattices. They're at 0 K, with one guest in a small periodic cell. A guest is kept to its named sort of site, in the bulk too, though it may prefer another. In our tests on 6 cases in conducting compounds, twice the area moved the lowest segregation energy by 0.03 eV on average (3% of the mean size, and at most 0.05 eV), and the change in the work of separation by 0.02 eV on average (2% of the mean size, and at most 0.03 eV). Harder searches on other potentials found a form over 0.05 eV lower, in the bulk or at the boundary, in 1 of 20 random cases, and on the faces in 1 of 20. The wider cells were of NiAl, RuAl and TiN, the searches were in those, ZrN and TaN, and neither had a silicide or an antisite. Too few measurements could be compared to pass or fail our changes to cohesion in conducting compounds. r²SCAN had the right sign for 0 of 2 guests that mechanical tests find to strengthen NiAl's boundaries, or for 2 of 2 with the guest left where the cut finds it. No other compound was checked."], "members": [{"member": "(101)[010] symmetric tilt boundary", "r²SCAN": -0.49, "PBEsol": -0.45, "RPBE": -0.44}, {"member": "(112)[1-10] symmetric tilt boundary", "note": "So its faces are metastable, and the value of a guest that disturbs them is unsure by up to about 0.7 eV.", "r²SCAN": -0.35, "PBEsol": -0.31, "RPBE": -0.29}, {"member": "Σ5 (310)[001] symmetric tilt boundary", "r²SCAN": -0.67, "PBEsol": -0.64, "RPBE": -0.6}, {"member": "(211) twin boundary", "r²SCAN": -0.3, "PBEsol": -0.29, "RPBE": -0.26}], "agreement": {"margin": 0.05, "all methods": {"on_each_member's_sign": {"agree": 4, "disagree": 0}, "on_each_pair's_order": {"agree": 5, "disagree": 0, "too_close_to_tell": 1}}, "PBEsol against r²SCAN": {"on_each_member's_sign": {"agree": 4, "disagree": 0}, "on_each_pair's_order": {"agree": 5, "disagree": 0, "too_close_to_tell": 1}, "mean_difference": 0.03, "mean_absolute_difference_as_percent_of_the_mean_size": 6.6, "mean_absolute_difference_in_changes_between_members_as_percent_of_their_mean_size": 8.0}, "RPBE against r²SCAN": {"on_each_member's_sign": {"agree": 4, "disagree": 0}, "on_each_pair's_order": {"agree": 5, "disagree": 0, "too_close_to_tell": 1}, "mean_difference": 0.055, "mean_absolute_difference_as_percent_of_the_mean_size": 12.2, "mean_absolute_difference_in_changes_between_members_as_percent_of_their_mean_size": 8.0}}}]}